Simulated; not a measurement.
{"formula": "Ni2(TeO3)Cl2", "space_group": "P2_1/m", "property": "magnetic ordering temperature, exchange couplings and magnons", "method": {"name": "r²SCAN+U+rVV10 (U = 2.4 eV on Ni) fit to collinear orders' energies, with a classical Monte Carlo", "program": "The DFT code and UppASD 6.0.2", "known_error": "On oxides and fluorides with a U it was mostly too low, and came within a quarter of the measured ordering temperature for 7 of 9 in our first test but only 1 of 11 in a second, where it gave 0.1 to 2 times the measured one, and it was far too high for a ferromagnetic iodide."}, "notes": ["These values belong to the calculated collinear order, which may well not be the real one, and another order would have others.", "The couplings are from the energies of collinear orders, with the relaxed crystal held. 25 runs were made, in cells of up to 32 atoms. The k-meshes have 24 to 40 points.", "The model leaves out anisotropy, which can hold a collinear order against a small gain.", "The Curie–Weiss temperature is much rougher than an ordering temperature, and can have the wrong sign where couplings compete.", "A coupling's neighbours are the number of such pairs that an atom of its first site has, on average.", "With the same couplings, quantum spins S would have mean-field and Curie–Weiss temperatures (S + 1)/S times as large as these classical ones.", "With a U the couplings and magnons may still be too strong. Classical spins order too low, which can hide that in the temperature.", "An element's sites are numbered as they come in the structure.", "The values leave out spin–orbit coupling.", "The remaining notes are on the crystal's structure and ground state.", "In our tests on oxides of divalent Mn or Ni, the gap in r²SCAN with a U was mostly too narrow, by up to 1.8 eV.", "r²SCAN+U+rVV10 can choose the wrong magnetic order, or give one to a crystal that really has none."], "caution": "Some of these results are doubtful; see the notes after them.", "structure": {"cell": {"a": 5.025, "b": 6.65, "c": 8.026, "beta": 106.1}, "sites": [["Ni", "2a", 0, 0, 0], ["Ni", "2e", 0.2693, 0.25, 0.8014], ["Te", "2e", 0.6072, 0.25, 0.2583], ["Cl", "2e", 0.1646, 0.25, 0.5013], ["Cl", "2e", 0.7466, 0.25, 0.7937], ["O", "2e", 0.2611, 0.25, 0.0696], ["O", "4f", 0.2381, 0.541, 0.8387]], "relaxed_in": "r²SCAN+U+rVV10 (U = 2.4 eV on Ni)", "starting_structure": "a calculated one from the Open Quantum Materials Database"}, "values": {"neel_temperature_K": null, "mean_field_temperature_K": null, "curie_weiss_temperature_K": -50, "model_keeps_the_order": false, "magnon_bandwidth_meV": null, "mean_spins_with_what_they_induce_μB": {"Ni1": 2.0, "Ni2": 2.0}, "chief_couplings": [{"pair": "Ni1–Ni2", "distance_Å": 2.89, "neighbours": 2, "spins": "opposed", "J_meV": 1.5}, {"pair": "Ni1–Ni2", "distance_Å": 3.94, "neighbours": 2, "spins": "parallel", "J_meV": 1.8}, {"pair": "Ni1–Ni2", "distance_Å": 5.52, "neighbours": 2, "spins": "opposed", "J_meV": 0.14}, {"pair": "Ni1–Ni1", "distance_Å": 3.33, "neighbours": 2, "spins": "parallel", "J_meV": 0.48}, {"pair": "Ni1–Ni1", "distance_Å": 5.02, "neighbours": 2, "spins": "opposed", "J_meV": -0.5}, {"pair": "Ni1–Ni1", "distance_Å": 6.03, "neighbours": 4, "spins": "opposed", "J_meV": -0.45}, {"pair": "Ni2–Ni2", "distance_Å": 5.02, "neighbours": 2, "spins": "opposed", "J_meV": -17.1}, {"pair": "Ni2–Ni2", "distance_Å": 5.88, "neighbours": 2, "spins": "opposed", "J_meV": -0.11}, {"pair": "Ni2–Ni2", "distance_Å": 6.65, "neighbours": 2, "spins": "parallel", "J_meV": -1.3}]}, "ground_state": {"method": "r²SCAN+U+rVV10", "program": "dft", "energy_above_hull_meV_per_atom": 18, "magnetic_order": "antiferromagnetic"}, "notes_on_the_results": {"notes": ["They are fitted to E = −Σ J e·e over pairs of unit vectors, so a positive J favours parallel spins. There are 15 couplings, out to 6.8 Å, which take in those of longer bonds. Of the couplings, 6 are too small to tell from none, and taken as none. The fit misses the energies by 0.09 meV per spin, where those energies span 23 meV per spin. One of the orders lies 0.59 meV per spin below the calculated order.", "All of one atom's couplings add up to: Ni1 +4.09, Ni2 +32.1 meV. In such a sum each counts as positive where it favours this order. In the model, parallel spins lie 15 meV per spin above this order, with the structure held.", "Cooled in UppASD, the model ends in a spiral or canted state, 1.2 meV per spin below this order. That gain is 11.5% of the cooled state's energy. In that state the Ni1–Ni2 pairs at 3.94 Å that are parallel in this order have a mean cosine of +0.21, and the Ni2–Ni2 pairs at 6.65 Å that are parallel in this order have a mean cosine of −0.99.", "In a classical Monte Carlo (UppASD) the cooled state orders at 33 K, against 143 K in mean field. Since that state isn't the collinear order that was calculated, neither of its temperatures is given as a value. In one direction its order has next to no stiffness, since its layers or chains are hardly coupled or since couplings cancel, and a lone layer or chain of such spins never quite orders. So the Monte Carlo's figure is only an estimate: the temperature at which the order spreads across the finite sample that was simulated, or across one of its layers. Whether and where the real crystal orders would depend on its anisotropy and on quantum fluctuations, which are left out."]}, "run_times": {"this_property": ["r²SCAN+U+rVV10 single point, 22 runs (spin-polarised): from 13 s (32 atoms, 24 k-points) to 50 s (32 atoms, 3×3×3 k-mesh) on 16 vCPUs, summing to 9.4 min.", "r²SCAN+U+rVV10 single point, 3 runs (16 atoms, 40 k-points, spin-polarised): 32 to 42 s each on 4 vCPUs (Intel Xeon), summing to 1.8 min.", "UppASD, classical Heisenberg Monte Carlo temperature scan with the model's ground state (8 spins and 52 couplings per cell, supercells of some thousands of spins): 63 s on 16 vCPUs (AMD EPYC).", "Together these used 2.9 vCPU-hours."]}}